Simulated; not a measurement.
{"material": "Ta5N6", "space_group": "P6_3/mcm (193)", "method": "Plane-wave PAW DFT in our DFT code, on a perfect, fully ordered crystal, which may really be disordered, or stable only at another pressure or temperature. The main method, r²SCAN, relaxed it at 0 K within its space group, and searched its primitive cell for a lower electronic or magnetic state. Its Fermi surface is in r²SCAN, PBEsol, LAK (the meta-GGA of Lebeda, Aschebrock and Kümmel), HSE06 and r²SCAN with spin–orbit coupling, all from that structure and any moments, with no further search. Spin–orbit coupling is left out unless it's named. The interpolated bands were cut into sheets at a row of energies, for a thermal mean at 295 K, and Chambers's formula was summed over the electrons' semiclassical orbits on them, without magnetic breakdown. Except in any section on phonons, the scattering isn't calculated. Every state is assumed to have either the same mean free path λ or the same relaxation time, whose size then cancels from the weak-field Hall coefficient. In r²SCAN, PBEsol, LAK, HSE06 and r²SCAN with spin–orbit coupling the sheets are the program's coarser ones, since the run with the usual ones failed. The Hall tensors for assumed scattering in r²SCAN, PBEsol, LAK, HSE06 and r²SCAN with spin–orbit coupling, at 295 K, and any bands' parts of them, come instead from further runs, in which our own code summed the weak-field limit of Chambers's formula over the sheets' triangles, with no orbits. Those sheets were cut at the usual accuracy, though in PBEsol, LAK, HSE06 and r²SCAN with spin–orbit coupling without the program's optional refinement.", "definitions": "The Hall tensor R is that of E = (R B) × J, and is negative for electrons. Its mean is a third of its trace. The Hall density is 1/|eR|, from that mean, and counts the carriers only for a single round pocket. ρλ is the resistivity times an equal path, and its mean is that of the mean conductivity. The Hall mobility is the size of the mean R over the mean resistivity, so in an anisotropic metal it mixes directions. It's left out where the anisotropy is extreme, or puts it above the mobility for every choice of axes. The ballistic conductance is per area of the named plane. x lies along a, y in the plane of a and b, and z at right angles to both.", "tests": "Our tests, as shares of a Hall tensor's largest component (or of 0.5e-10 m³/C, if that is more), for assumed scattering: in the main method, finer meshes and sheets moved about 4,000 metals' tensors at 0 K by a median 0.3%, about one in 100 by over 10%, and the worst by 56%. Our own sum over the triangles stands in for the orbits where the usual sheets failed, where ρλ differs over tenfold between directions, or where the tensors at 0 and 295 K lie very far apart. In PBEsol, VASP with BoltzTraP2 repeated 131 cells of up to 8 atoms within a median 2.5% for equal paths and 5% for equal times, though a tenth were over about 20% off, and the worst 73%. The finer settings moved the mean transverse magnetoresistance at 100 T nm by a median 0.3% of itself and up to 20%, where it's over 0.001%. HSE06's k-mesh is twice as coarse as the others', and neither it nor the phonons' meshes were tested.", "lab_check": "Our Hall coefficients missed their lab check, which was fixed beforehand for equal paths. In 15 nonmagnetic compounds at room temperature, two of them silicides and none an aluminide, the main method's differed from the measured ones by a median 59%, with one sign wrong, and 5 of 14 elements' signs were wrong too. For equal times the compounds' differed by 57%, with no sign wrong. With the phonons' own scattering they differed by 39%, with no sign wrong, in the 14 that gave a value. Most of the measurements are of films or were read off figures, and three doubtful ones were left out. Other studies of three of our worst misses, which we looked for only afterwards, differ from those used by up to tenfold and lie nearer to ours, so these figures may overstate our errors up to twofold.", "series": ["The N–Ta system: Hall coefficients"], "doubts": ["Some of these results are doubtful; see the notes after them."], "with_the_phonons'_scattering": "Its phonons weren't calculated, so its stability is unchecked too.", "Hall_coefficient_at_295_K_for_assumed_scattering_1e-10_m3_C": {"r²SCAN": {"equal_mean_free_paths": {"field along a": -7.22, "field along c": 2.32, "mean": -4.04}, "equal_relaxation_times": {"field along a": -7.86, "field along c": -2.14, "mean": -5.95}}, "PBEsol": {"equal_mean_free_paths": {"field along a": -7.63, "field along c": -0.097, "mean": -5.12}, "equal_relaxation_times": {"field along a": -8.05, "field along c": -3.81, "mean": -6.63}}, "LAK": {"equal_mean_free_paths": {"field along a": -6.83, "field along c": 2.18, "mean": -3.83}, "equal_relaxation_times": {"field along a": -7.81, "field along c": -2.08, "mean": -5.9}}, "HSE06": {"equal_mean_free_paths": {"field along a": -6.65, "field along c": 2.71, "mean": -3.53}, "equal_relaxation_times": {"field along a": -7.67, "field along c": -2.52, "mean": -5.95}}, "r²SCAN with spin–orbit coupling": {"equal_mean_free_paths": {"field along a": -6.58, "field along c": 0.027, "mean": -4.38}, "equal_relaxation_times": {"field along a": -7.68, "field along c": -3.75, "mean": -6.37}}}, "its_mean_for_equal_paths": {"sign": "All 5 methods with a value have it negative, though they share that assumption.", "range_across_methods_1e-10_m3_C": 1.59, "as_percent_of_their_mean_size": 38.0}, "from_that_mean": {"r²SCAN": {"sign": "as of electrons", "Hall_density_1e22_per_cm3": 1.55, "Hall_density_per_atom": 0.171, "Hall_mobility_for_each_nm_of_path_cm2_V_s": 2.26}, "PBEsol": {"sign": "as of electrons", "Hall_density_1e22_per_cm3": 1.22, "Hall_density_per_atom": 0.134, "Hall_mobility_for_each_nm_of_path_cm2_V_s": 2.91}, "LAK": {"sign": "as of electrons", "Hall_density_1e22_per_cm3": 1.63, "Hall_density_per_atom": 0.18, "Hall_mobility_for_each_nm_of_path_cm2_V_s": 2.13}, "HSE06": {"sign": "as of electrons", "Hall_density_1e22_per_cm3": 1.77, "Hall_density_per_atom": 0.195, "Hall_mobility_for_each_nm_of_path_cm2_V_s": 1.94}, "r²SCAN with spin–orbit coupling": {"sign": "as of electrons", "Hall_density_1e22_per_cm3": 1.43, "Hall_density_per_atom": 0.157, "Hall_mobility_for_each_nm_of_path_cm2_V_s": 2.31}}, "by_band_in_r²SCAN_for_equal_paths": {"about": "The bands near the Fermi level, upwards in energy, but for those with next to no part. Two that a screw axis sticks together on a face of the zone count as one.", "bands": [{"percent_of_the_conductivity": 95.8, "part_of_the_mean_Hall_coefficient_1e-10_m3_C": -2.29}, {"percent_of_the_conductivity": 4.2, "part_of_the_mean_Hall_coefficient_1e-10_m3_C": -1.75}]}, "magnetoresistance": {"about": "The rise of the resistivity in a field, in % and to no finer than 0.001, for equal paths. It depends only on the field times the path. A mean is over fields and currents along x, y and z. These values have no lab check.", "transverse_mean": {"r²SCAN": {"100 T nm": 2.3, "1000 T nm": 39.0}, "PBEsol": {"100 T nm": 2.1, "1000 T nm": 36.0}, "LAK": {"100 T nm": 2.2, "1000 T nm": 39.0}, "HSE06": {"100 T nm": 2.2, "1000 T nm": 38.0}, "r²SCAN with spin–orbit coupling": {"100 T nm": 1.9, "1000 T nm": 49.0}}, "longitudinal_mean": {"r²SCAN": {"100 T nm": 1.0, "1000 T nm": 16.0}, "PBEsol": {"100 T nm": 0.94, "1000 T nm": 15.0}, "LAK": {"100 T nm": 1.0, "1000 T nm": 16.0}, "HSE06": {"100 T nm": 0.99, "1000 T nm": 17.0}, "r²SCAN with spin–orbit coupling": {"100 T nm": 0.54, "1000 T nm": 13.0}}, "in_r²SCAN_at_100_T_nm": {"field along x": {"current along x": 1.3, "current along y": 2.6, "current along z": 0.69}, "field along y": {"current along x": 2.6, "current along y": 1.4, "current along z": 0.7}, "field along z": {"current along x": 3.5, "current along y": 3.5, "current along z": 0.3}}}, "Fermi_surface": {"r²SCAN": {"rho_lambda_1e-16_ohm_m2": {"along a": 21.2, "along c": 13.6, "mean": 17.9}, "mean_speed_1e5_m_s": 3.42, "ballistic_conductance_1e15_S_m2": {"(0001)": 0.488, "(10-10)": 0.365, "(11-20)": 0.363, "(10-11)": 0.403}}, "PBEsol": {"rho_lambda_1e-16_ohm_m2": {"along a": 20.9, "along c": 13.4, "mean": 17.6}, "mean_speed_1e5_m_s": 3.42, "ballistic_conductance_1e15_S_m2": {"(0001)": 0.495, "(10-10)": 0.371, "(11-20)": 0.369, "(10-11)": 0.41}}, "LAK": {"rho_lambda_1e-16_ohm_m2": {"along a": 21.4, "along c": 13.6, "mean": 18.0}, "mean_speed_1e5_m_s": 3.43, "ballistic_conductance_1e15_S_m2": {"(0001)": 0.487, "(10-10)": 0.363, "(11-20)": 0.36, "(10-11)": 0.4}}, "HSE06": {"rho_lambda_1e-16_ohm_m2": {"along a": 21.7, "along c": 13.7, "mean": 18.2}, "mean_speed_1e5_m_s": 3.98, "ballistic_conductance_1e15_S_m2": {"(0001)": 0.485, "(10-10)": 0.359, "(11-20)": 0.356, "(10-11)": 0.395}}, "r²SCAN with spin–orbit coupling": {"rho_lambda_1e-16_ohm_m2": {"along a": 22.5, "along c": 14.4, "mean": 19.0}, "mean_speed_1e5_m_s": 3.24, "ballistic_conductance_1e15_S_m2": {"(0001)": 0.46, "(10-10)": 0.343, "(11-20)": 0.34, "(10-11)": 0.38}}}, "at_0_K": {"Hall_coefficient_1e-10_m3_C": {"r²SCAN": {"equal_mean_free_paths": {"field along a": -7.6, "field along c": 5.96, "mean": -3.08}, "equal_relaxation_times": {"field along a": -8.23, "field along c": -0.854, "mean": -5.77}}}, "largest_change_of_a_component_with_finer_meshes_and_sheets_in_r²SCAN": {"equal_mean_free_paths": {"1e-10_m3_C": 0.089, "percent_of_the_largest_component": 1.2}, "equal_relaxation_times": {"1e-10_m3_C": 0.023, "percent_of_the_largest_component": 0.3}}}, "copper_calculated_likewise": {"Hall_coefficient_at_295_K_1e-10_m3_C": {"with_the_phonons'_scattering": {"r²SCAN": -0.399, "PBEsol": -0.389, "RPBE": -0.477}, "equal_mean_free_paths": {"r²SCAN": -0.357, "PBEsol": -0.358, "LAK": -0.35, "HSE06": -0.375}, "equal_relaxation_times": {"r²SCAN": -0.452, "PBEsol": -0.453, "LAK": -0.444, "HSE06": -0.472}}, "transverse_magnetoresistance_at_100_T_nm_percent": {"r²SCAN": 0.027, "PBEsol": 0.027, "LAK": 0.027, "HSE06": 0.028}}, "structure_in_r²SCAN": {"conventional_cell": {"lengths_A": [5.1858, 5.1858, 10.4201], "angles_deg": [90.0, 90.0, 120.0]}, "primitive_vectors_A": [[5.1858, 0.0, 0.0], [-2.5929, 4.4911, 0.0], [0.0, 0.0, 10.4201]], "fractional_sites": [["Ta", 0.3333, 0.6667, 0.0], ["Ta", 0.6667, 0.3333, 0.5], ["Ta", 0.6667, 0.3333, 0.0], ["Ta", 0.3333, 0.6667, 0.5], ["Ta", 0.3238, 0.0, 0.25], ["Ta", 0.0, 0.3238, 0.25], ["Ta", 0.6762, 0.6762, 0.25], ["Ta", 0.6762, 0.0, 0.75], ["Ta", 0.0, 0.6762, 0.75], ["Ta", 0.3238, 0.3238, 0.75], ["N", 0.3413, 0.0, 0.6215], ["N", 0.0, 0.3413, 0.6215], ["N", 0.6587, 0.6587, 0.6215], ["N", 0.6587, 0.0, 0.1215], ["N", 0.0, 0.6587, 0.1215], ["N", 0.3413, 0.3413, 0.1215], ["N", 0.0, 0.3413, 0.8785], ["N", 0.3413, 0.0, 0.8785], ["N", 0.6587, 0.6587, 0.8785], ["N", 0.0, 0.6587, 0.3785], ["N", 0.6587, 0.0, 0.3785], ["N", 0.3413, 0.3413, 0.3785]]}, "notes_on_the_results": {"doubts": ["In HSE06 the program warned of a possible lower state, with a gap or unpaired spins, though true metals can get that warning too. None was searched for.", "For a field along at least one axis, the Hall coefficient's sign depends on the scattering."]}, "run_times": ["r²SCAN relaxation of the crystal, with a search for lower electronic states, in our DFT code (22 atoms): 329 s on 32 vCPUs (AMD EPYC 9755).", "r²SCAN Fermi sheets at 295 K, with their orbits in a magnetic field, in our DFT code, in which at least one calculation stopped for want of memory: 103 s on 16 vCPUs (Intel Xeon).", "r²SCAN Fermi sheets at 295 K, with their orbits in a magnetic field, in our DFT code (22 atoms): 140 s on 16 vCPUs (AMD EPYC 9755).", "r²SCAN Fermi sheets at 0 K, with their orbits in a magnetic field, in our DFT code, 2 runs (22 atoms): 79 to 184 s each on 16 vCPUs (AMD EPYC 9755).", "PBEsol Fermi sheets at 295 K, with their orbits in a magnetic field, in our DFT code, in which at least one calculation stopped for want of memory: 140 s on 16 vCPUs (AMD EPYC 9755).", "PBEsol Fermi sheets at 295 K, with their orbits in a magnetic field, in our DFT code (22 atoms): 138 s on 16 vCPUs (Intel Xeon).", "LAK Fermi sheets at 295 K, with their orbits in a magnetic field, in our DFT code, in which at least one calculation stopped for want of memory: 186 s on 16 vCPUs (Intel Xeon).", "LAK Fermi sheets at 295 K, with their orbits in a magnetic field, in our DFT code (22 atoms): 78 s on 16 vCPUs (Intel Xeon).", "HSE06 Fermi sheets at 295 K, with their orbits in a magnetic field, in our DFT code, in which at least one calculation stopped for want of memory: 585 s on 16 vCPUs (Intel Xeon).", "HSE06 Fermi sheets at 295 K, with their orbits in a magnetic field, in our DFT code (22 atoms): 222 s on 16 vCPUs (Intel Xeon).", "r²SCAN with spin–orbit coupling Fermi sheets at 295 K, with their orbits in a magnetic field, in our DFT code, in which at least one calculation stopped for want of memory: 708 s on 16 vCPUs (Intel Xeon).", "r²SCAN with spin–orbit coupling Fermi sheets at 295 K, with their orbits in a magnetic field, in our DFT code (22 atoms): 179 s on 16 vCPUs (Intel Xeon).", "r²SCAN Fermi sheets at 295 K, for the sum over their triangles, in our DFT code (22 atoms): 649 s on 16 vCPUs (Intel Xeon).", "PBEsol Fermi sheets at 295 K, for the sum over their triangles, in our DFT code (22 atoms): 81 s on 16 vCPUs (Intel Xeon).", "LAK Fermi sheets at 295 K, for the sum over their triangles, in our DFT code (22 atoms): 51 s on 16 vCPUs (AMD EPYC).", "HSE06 Fermi sheets at 295 K, for the sum over their triangles, in our DFT code (22 atoms): 193 s on 16 vCPUs (AMD EPYC).", "r²SCAN with spin–orbit coupling Fermi sheets at 295 K, for the sum over their triangles, in our DFT code (22 atoms): 300 s on 16 vCPUs (Intel Xeon)."]}